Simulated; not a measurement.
{"material": "amorphous Si₅₈La₂₅Al₁₇ oxynitride with 45% N", "family": "silicate glasses and oxynitrides", "design": {"base": "Si", "second": "La", "second_percent": 25, "third": "Al", "third_percent": 17, "fourth": null, "fourth_percent": 0, "nitrogen": 45}, "nominal_atomic_percent": {"Al": 6.91, "La": 10.16, "N": 26.72, "O": 32.65, "Si": 23.57}, "method": "One cell of this glass, which learned potentials quenched from the melt and DFT then relaxed. One cell's values scatter about the glass's. Springs kept the hot anions from pairing. So fast a quench leaves more disorder than a real glass has, and the composition may really crystallise or unmix. VASP then calculated the cells in r²SCAN+rVV10 at one k-point, without spin. A learned potential proposes how the ions follow a strain or a field, and directions in which it slides are pinned. That can leave one cell's modulus a fifth too high. The moduli are Voigt's averages, an upper bound. Neighbours are counted within 1.32 times the cation's usual distance to its three nearest anions, and their means are over the cations. The mean bond length averages each kind of bond's median. The formation energy is from the elements' crystals and molecules, with no correction. The electrons' responses are plain r²SCAN's. The spectrum is of independent electrons on a finer mesh, with the empty bands raised by HSE06's shift. Tauc's line is fitted where α is 30,000 to 200,000 per cm, and no gap is given where it ends well below the cells' lowest transitions. The index is at 633 nm, from ε∞ in a finite field, with that spectrum's dispersion.", "check_against_measurements": {"summary": "Against measurements on dense films and bulk glasses of oxides and oxynitrides, this method's mean error, and its root-mean-square error in a change, were: density 1% low and 5% (45 cases); Young's modulus 18% low and 21% (29 cases); index 1% high and 3% (34 cases); dielectric constant κ 3% low and 37% (76 cases); Tauc gap 13% low and 23% (31 cases, and 1 with no value). Over amorphous materials of all sorts, they were 1% high and 2% for 50 bond lengths, and 1% high and 13% for 53 coordination numbers. No formation energy or thermal conductivity was compared.", "properties": {"density": {"bar": "met", "least_change_taken_as_resolved": "12%"}, "Young's modulus": {"bar": "missed, with an error in a change of 21% (23% among films), against a bar of 11% and 64% for predicting no change", "least_change_taken_as_resolved": "26%"}, "refractive index": {"bar": "missed, with an error in a change of 4.1% among films, against a bar of 3.5% and 19% for predicting no change", "least_change_taken_as_resolved": "7%"}, "dielectric constant κ": {"bar": "missed, with an error in a change of 37% (45% among films), against a bar of 15% and 90% for predicting no change", "least_change_taken_as_resolved": "57%"}, "Tauc gap": {"bar": "missed, with an error in a change of 23%, against a bar of 9% and 39% for predicting no change", "least_change_taken_as_resolved": "26%"}, "mean bond length": {"bar": "missed, with an error in a change of 2.7% among films, against a bar of 2% and 22% for predicting no change", "least_change_taken_as_resolved": "4%"}, "mean coordination number": {"bar": "missed, with an error in a change of 13% (15% among films), against a bar of 10% and 69% for predicting no change", "least_change_taken_as_resolved": "17%"}}}, "atoms_in_the_cell": {"Al": 7, "La": 10, "N": 27, "O": 33, "Si": 24}, "density_g_per_cm3": 3.901, "youngs_modulus_gpa": 117.739, "mean_coordination": 4.732, "mean_bond_length_angstrom": 2.024, "formation_energy_ev_per_atom": -2.337, "static_dielectric_constant": 11.552, "refractive_index": 1.906, "tauc_gap_ev": 4.448, "bulk_modulus_gpa": 92.563, "shear_modulus_gpa": 45.706, "electronic_dielectric_constant": 3.538, "hse06_gap_between_levels_at_gamma_ev": 3.617, "failures": [], "structure_from_the_learned_potential": {"cubic_cell_side_angstrom": 11.034, "positions_angstrom": {"Al": [[1.557, 1.808, 8.436], [2.295, 3.685, 0.077], [6.702, 9.954, 5.201], [4.448, 8.709, 10.374], [1.369, 7.967, 10.139], [4.764, 6.986, 7.877], [3.291, 6.989, 5.196]], "La": [[4.247, 3.565, 3.48], [0.093, 0.495, 4.545], [8.923, 6.126, 3.022], [5.705, 1.73, 6.969], [9.687, 3.579, 6.537], [1.785, 5.518, 7.584], [7.489, 8.653, 8.483], [8.04, 9.953, 1.869], [2.175, 9.549, 7.474], [7.362, 3.55, 0.318]], "N": [[2.347, 9.075, 4.888], [7.434, 8.508, 10.861], [1.006, 7.91, 2.567], [9.702, 7.936, 1.281], [3.656, 2.975, 6.329], [0.787, 7.702, 8.39], [2.343, 1.682, 4.017], [4.22, 5.192, 8.096], [8.692, 1.26, 1.654], [0.585, 5.111, 2.651], [1.567, 1.216, 6.651], [9.728, 10.49, 6.322], [1.498, 6.518, 4.934], [4.013, 4.647, 10.867], [7.75, 6.025, 0.484], [6.848, 5.931, 4.389], [0.87, 9.377, 0.114], [0.268, 2.094, 2.283], [2.491, 3.241, 9.25], [2.386, 0.528, 1.183], [2.825, 3.174, 1.765], [4.941, 7.252, 0.318], [7.016, 10.895, 3.715], [9.21, 3.889, 2.06], [10.544, 10.41, 2.309], [4.518, 7.663, 4.024], [10.822, 0.832, 10.872]], "O": [[5.336, 1.766, 4.634], [5.298, 8.394, 8.818], [5.104, 1.125, 2.015], [3.365, 7.458, 6.924], [3.908, 5.347, 5.334], [9.441, 7.828, 7.059], [8.712, 2.552, 9.995], [5.324, 5.522, 2.242], [7.096, 10.571, 6.942], [9.343, 7.22, 9.505], [9.331, 2.185, 4.336], [0.527, 3.914, 0.278], [7.978, 8.702, 5.144], [4.629, 10.194, 0.24], [1.191, 6.581, 0.177], [8.964, 0.193, 8.82], [4.922, 9.912, 5.409], [2.931, 8.509, 9.582], [8.122, 1.835, 6.924], [10.816, 2.132, 8.504], [6.013, 4.19, 6.302], [1.233, 3.833, 5.352], [6.267, 6.841, 6.971], [1.886, 0.247, 9.347], [10.654, 8.57, 4.763], [2.973, 6.094, 1.95], [5.369, 2.899, 9.063], [3.977, 10.039, 2.819], [6.713, 7.69, 2.356], [10.152, 5.204, 4.819], [8.259, 5.207, 6.73], [10.569, 5.433, 7.912], [6.961, 2.64, 2.919]], "Si": [[5.778, 6.747, 3.398], [4.004, 10.981, 1.502], [1.318, 10.996, 10.878], [1.397, 6.417, 1.777], [6.136, 1.202, 3.354], [0.67, 5.115, 4.397], [8.651, 2.459, 2.884], [9.829, 1.46, 9.608], [6.57, 7.292, 0.695], [9.446, 8.914, 5.803], [1.999, 1.857, 2.336], [8.601, 0.323, 7.202], [6.909, 5.626, 6.035], [10.323, 7.001, 8.193], [3.946, 9.274, 4.228], [2.279, 2.313, 5.593], [10.33, 0.887, 1.474], [4.418, 4.425, 6.557], [4.24, 5.86, 0.952], [10.922, 3.75, 1.75], [1.119, 8.064, 4.259], [0.041, 8.959, 1.544], [4.113, 3.915, 9.324], [8.785, 7.354, 0.012]]}}, "structure_relaxed_by_dft": {"cubic_cell_side_angstrom": 11.037, "positions_angstrom": {"Al": [[1.573, 1.8, 8.436], [2.299, 3.689, 0.073], [6.697, 9.953, 5.2], [4.448, 8.704, 10.378], [1.373, 7.957, 10.146], [4.759, 6.996, 7.88], [3.276, 7.009, 5.205]], "La": [[4.233, 3.58, 3.484], [0.094, 0.488, 4.519], [8.933, 6.149, 3.013], [5.731, 1.756, 6.969], [9.689, 3.577, 6.537], [1.791, 5.492, 7.611], [7.484, 8.631, 8.462], [8.034, 9.969, 1.847], [2.163, 9.543, 7.475], [7.382, 3.539, 0.303]], "N": [[2.346, 9.072, 4.887], [7.431, 8.508, 10.854], [0.989, 7.904, 2.57], [9.7, 7.949, 1.269], [3.652, 2.992, 6.33], [0.783, 7.702, 8.4], [2.336, 1.682, 4.016], [4.23, 5.2, 8.097], [8.692, 1.279, 1.651], [0.59, 5.107, 2.667], [1.597, 1.187, 6.661], [9.743, 10.497, 6.33], [1.483, 6.525, 4.944], [4.005, 4.652, 10.869], [7.756, 6.032, 0.485], [6.879, 5.953, 4.39], [0.88, 9.374, 0.115], [0.268, 2.091, 2.278], [2.501, 3.244, 9.247], [2.387, 0.524, 1.183], [2.825, 3.18, 1.763], [4.939, 7.25, 0.326], [7.014, 10.891, 3.705], [9.217, 3.895, 2.071], [10.549, 10.418, 2.302], [4.516, 7.669, 4.029], [10.83, 0.821, 10.872]], "O": [[5.326, 1.765, 4.636], [5.297, 8.405, 8.821], [5.097, 1.122, 2.015], [3.359, 7.465, 6.932], [3.885, 5.364, 5.329], [9.447, 7.818, 7.045], [8.732, 2.547, 9.989], [5.325, 5.524, 2.26], [7.102, 10.578, 6.943], [9.333, 7.225, 9.492], [9.331, 2.19, 4.347], [0.533, 3.916, 0.286], [7.985, 8.713, 5.141], [4.63, 10.197, 0.232], [1.188, 6.579, 0.188], [8.965, 0.181, 8.839], [4.923, 9.916, 5.418], [2.934, 8.486, 9.586], [8.147, 1.835, 6.943], [10.832, 2.11, 8.489], [6.003, 4.208, 6.279], [1.217, 3.828, 5.375], [6.263, 6.85, 6.973], [1.913, 0.245, 9.356], [10.654, 8.596, 4.754], [2.975, 6.086, 1.96], [5.378, 2.906, 9.066], [3.964, 10.037, 2.817], [6.716, 7.698, 2.357], [10.137, 5.214, 4.824], [8.254, 5.202, 6.757], [10.58, 5.428, 7.918], [6.955, 2.642, 2.927]], "Si": [[5.784, 6.758, 3.413], [3.997, 10.981, 1.5], [1.327, 10.991, 10.885], [1.396, 6.412, 1.791], [6.128, 1.2, 3.356], [0.659, 5.12, 4.416], [8.646, 2.472, 2.892], [9.847, 1.448, 9.606], [6.568, 7.293, 0.698], [9.451, 8.926, 5.806], [2.004, 1.858, 2.332], [8.608, 0.314, 7.217], [6.918, 5.636, 6.039], [10.326, 7.001, 8.191], [3.948, 9.278, 4.232], [2.292, 2.293, 5.602], [10.328, 0.891, 1.468], [4.41, 4.442, 6.55], [4.242, 5.858, 0.961], [10.924, 3.75, 1.76], [1.114, 8.067, 4.259], [0.037, 8.962, 1.54], [4.12, 3.924, 9.324], [8.78, 7.364, 0.004]]}}, "run_times": ["melt and quench on the learned potential PET-MAD-S 1.6 (with VASP's single points, to correct its pressure), 6 runs (96 to 103 atoms): 3,045 to 7,411 s each on 4 vCPUs (AMD EPYC, Intel Xeon).", "r²SCAN+rVV10 relaxation in VASP, 6 runs (96 to 103 atoms): 266 to 1,409 s each on 16 vCPUs (AMD EPYC, Intel Xeon).", "r²SCAN response to a field in VASP, 4 runs (101 to 103 atoms): 1,020 to 2,012 s each on 16 vCPUs (AMD EPYC, Intel Xeon).", "r²SCAN+rVV10 force constants in VASP, 4 runs (101 to 103 atoms): 706 to 1,376 s each on 16 vCPUs (AMD EPYC).", "r²SCAN+rVV10 elastic constants in VASP, 6 runs (96 to 103 atoms): 796 to 1,820 s each on 16 vCPUs (AMD EPYC, Intel Xeon).", "HSE06 levels in VASP, 4 runs (101 to 103 atoms): 206 to 252 s each on 16 vCPUs (AMD EPYC, Intel Xeon).", "r²SCAN optical spectrum in VASP, 4 runs (101 to 103 atoms): 872 to 1,047 s each on 16 vCPUs (AMD EPYC)."]}